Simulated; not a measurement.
{"formula": "C14H20Cl4N2O4U", "space_group": "P-1", "property": "electric field gradients and quadrupole couplings", "method": {"name": "r²SCAN+rVV10", "program": "dft", "known_error": "In our tests on 74 crystals, 83 quadrupole couplings of various elements lay typically 10% from the measured ones, and within 25% four times in five, though small ones can be far off."}, "notes": ["The gradients are for atoms at rest. Vzz is the tensor's principal value of largest size. A coupling is the size of eQVzz/h, for the isotope's tabulated quadrupole moment Q (Stone, IAEA, INDC(NDS)-0833, 2021). A site's number counts its element's sites in the structure's order. The gradients are calculated with harder PAW data than usual, which can change the gradients at elements other than U by about a tenth.", "Spin–orbit coupling is left out, which can move the gradients at and beside U. In our tests it moved some heavy elements' by next to nothing, and Bi's in Bi₂Se₃ by over half.", "Our tests had no ²H, and no ¹⁴N in a molecule. Where water or a CH₃, NH₃ or NH₄ group turns, a measured coupling is an average, and can be far smaller.", "The remaining notes are on the crystal's structure and ground state.", "In a crystal of molecules, the gap in r²SCAN+rVV10 was typically 35 to 45% narrower than by G₀W₀ in our tests.", "With spin–orbit coupling a gap in r²SCAN+rVV10 is usually too narrow, so it needn't be nearer the real one than the gap without."], "caution": "Some of these results are doubtful; see the notes after them.", "values": {"sites": {"N": {"Vzz_1e21_V_per_m2": 1.83, "asymmetry": 0.45, "isotope": "14N", "quadrupole_coupling_size_MHz": 0.902, "highest_NQR_line_MHz": 0.777}, "H1": {"Vzz_1e21_V_per_m2": 2.59, "asymmetry": 0.07, "isotope": "2H", "quadrupole_coupling_size_MHz": 0.179, "highest_NQR_line_MHz": 0.138}, "H2": {"Vzz_1e21_V_per_m2": 2.29, "asymmetry": 0.16, "isotope": "2H", "quadrupole_coupling_size_MHz": 0.158, "highest_NQR_line_MHz": 0.125}, "H3": {"Vzz_1e21_V_per_m2": 2.6, "asymmetry": 0.06, "isotope": "2H", "quadrupole_coupling_size_MHz": 0.18, "highest_NQR_line_MHz": 0.138}, "H4": {"Vzz_1e21_V_per_m2": 2.57, "asymmetry": 0.08, "isotope": "2H", "quadrupole_coupling_size_MHz": 0.178, "highest_NQR_line_MHz": 0.137}, "H5": {"Vzz_1e21_V_per_m2": 2.73, "asymmetry": 0.06, "isotope": "2H", "quadrupole_coupling_size_MHz": 0.189, "highest_NQR_line_MHz": 0.144}, "H6": {"Vzz_1e21_V_per_m2": 2.76, "asymmetry": 0.06, "isotope": "2H", "quadrupole_coupling_size_MHz": 0.191, "highest_NQR_line_MHz": 0.146}, "H7": {"Vzz_1e21_V_per_m2": 2.49, "asymmetry": 0.07, "isotope": "2H", "quadrupole_coupling_size_MHz": 0.172, "highest_NQR_line_MHz": 0.132}, "H8": {"Vzz_1e21_V_per_m2": 2.56, "asymmetry": 0.06, "isotope": "2H", "quadrupole_coupling_size_MHz": 0.177, "highest_NQR_line_MHz": 0.135}, "H9": {"Vzz_1e21_V_per_m2": 2.6, "asymmetry": 0.04, "isotope": "2H", "quadrupole_coupling_size_MHz": 0.18, "highest_NQR_line_MHz": 0.136}, "H10": {"Vzz_1e21_V_per_m2": 2.49, "asymmetry": 0.07, "isotope": "2H", "quadrupole_coupling_size_MHz": 0.172, "highest_NQR_line_MHz": 0.132}, "U": {"Vzz_1e21_V_per_m2": 73.5, "asymmetry": 0.04, "Vzz_axis": "towards a neighbouring O"}, "C1": {"Vzz_1e21_V_per_m2": -3.87, "asymmetry": 0.99}, "C2": {"Vzz_1e21_V_per_m2": -3.91, "asymmetry": 0.95}, "C3": {"Vzz_1e21_V_per_m2": 3.8, "asymmetry": 0.1}, "C4": {"Vzz_1e21_V_per_m2": 3.93, "asymmetry": 0.12}, "C5": {"Vzz_1e21_V_per_m2": 4.23, "asymmetry": 0.2}, "C6": {"Vzz_1e21_V_per_m2": 5.25, "asymmetry": 0.06}, "C7": {"Vzz_1e21_V_per_m2": 4.41, "asymmetry": 0.22}, "O1": {"Vzz_1e21_V_per_m2": -0.24, "asymmetry": 0.86, "isotope": "17O", "quadrupole_coupling_size_MHz": 0.149, "highest_NQR_line_MHz": 0.04}, "O2": {"Vzz_1e21_V_per_m2": -18.3, "asymmetry": 0.82, "isotope": "17O", "quadrupole_coupling_size_MHz": 11.3, "highest_NQR_line_MHz": 3.08}, "Cl1": {"Vzz_1e21_V_per_m2": -5.02, "asymmetry": 0.85, "isotope": "35Cl", "quadrupole_coupling_size_MHz": 9.92, "highest_NQR_line_MHz": 5.53}, "Cl2": {"Vzz_1e21_V_per_m2": -4.87, "asymmetry": 0.99, "isotope": "35Cl", "quadrupole_coupling_size_MHz": 9.63, "highest_NQR_line_MHz": 5.55}}}, "structure": {"cell": {"a": 7.626, "b": 8.494, "c": 9.11, "alpha": 63.63, "beta": 67.88, "gamma": 83.38}, "sites": [["N", "2i", 0.0365, 0.3415, 0.3179], ["H", "2i", 0.0186, 0.5663, 0.1066], ["H", "2i", 0.0958, 0.6367, 0.6053], ["H", "2i", 0.0613, 0.1179, 0.5272], ["H", "2i", 0.2152, 0.3402, 0.5781], ["H", "2i", 0.3218, 0.5179, 0.897], ["H", "2i", 0.3683, 0.0501, 0.3368], ["H", "2i", 0.3643, 0.4887, 0.3616], ["H", "2i", 0.4597, 0.7727, 0.5242], ["H", "2i", 0.498, 0.2515, 0.0166], ["H", "2i", 0.4905, 0.2557, 0.6706], ["U", "1a", 0, 0, 0], ["C", "2i", 0.1034, 0.4554, 0.1471], ["C", "2i", 0.1268, 0.1989, 0.3872], ["C", "2i", 0.2708, 0.4263, 0.0352], ["C", "2i", 0.295, 0.1645, 0.2807], ["C", "2i", 0.3449, 0.4258, 0.5018], ["C", "2i", 0.3673, 0.2786, 0.1023], ["C", "2i", 0.4864, 0.6769, 0.4699], ["O", "2i", 0.1578, 0.1861, 0.9099], ["O", "2i", 0.3196, 0.5594, 0.562], ["Cl", "2i", 0.1804, 0.8056, 0.2177], ["Cl", "2i", 0.2269, 0.8972, 0.7564]], "relaxed_in": "r²SCAN+rVV10", "starting_structure": "a measured one from the Crystallography Open Database"}, "ground_state": {"method": "r²SCAN+rVV10", "program": "dft", "energy_above_hull_meV_per_atom": 180, "magnetic_order": "none"}, "notes_on_the_results": {"notes": ["Where the asymmetry is near 1, Vzz's sign and axis say little."]}, "run_times": {"this_property": ["r²SCAN+rVV10 single point with electric field gradients (45 atoms, 96 k-points, 800 eV cutoff): 68 s on 16 vCPUs (AMD EPYC)."]}}